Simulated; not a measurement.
{"formula": "TaHTeSe", "space_group": "R3m", "property": "band gap", "method": {"name": "HSE06, without phonons or spin–orbit coupling, but for the values that name the coupling", "program": "dft", "known_error": "In our tests on 150 semiconductors to which it gave 1 to 4 eV, HSE06 missed the measured gap by 0.3 eV on average, and was up to about 1 eV too narrow in ionic ones."}, "notes": ["HSE06's band edges were sought on its k-mesh, at points where the ground state's bands lie at or near their edges, and where its own levels pointed to a narrower gap. So a place that symmetry doesn't fix is usually taken from those bands, and is only rough.", "The change that spin–orbit coupling makes to the gap is from HSE06 made self-consistent with it.", "In our tests on 16 gaps under 4 eV, HSE06 with the coupling was 0.2 eV narrower than measured on average, and it can be 1 eV narrower in an ionic crystal.", "Coordinates of k are in the reciprocal axes of the conventional cell."], "structure": {"cell": {"a": 3.508, "c": 21.13}, "sites": [["Ta", "3a", 0, 0, 0], ["H", "3a", 0, 0, 0.3374], ["Te", "3a", 0, 0, 0.7601], ["Se", "3a", 0, 0, 0.5865]], "relaxed_in": "r²SCAN+rVV10", "starting_structure": "a calculated one from the Alexandria database"}, "values": {"band_gap_eV": 1.91, "gap_type": "indirect", "valence_top_at": "near k = (0.02, 0.06, 1.42)", "conduction_bottom_at": "near k = (0.19, 0.19, 0)", "least_direct_gap_eV": 2.44, "least_direct_gap_at": "near k = (0.17, 0.17, 0)", "band_gap_with_spin_orbit_eV": 1.62, "least_direct_gap_with_spin_orbit_eV": 2.3}, "ground_state": {"method": "r²SCAN+rVV10", "program": "dft", "energy_above_hull_meV_per_atom": 8, "band_gap_eV": 1.54, "band_gap_with_spin_orbit_eV": 1.29, "magnetic_order": "none"}, "run_times": {"this_property": ["HSE06 single point with band energies, 2 runs (4 atoms): 7 s (50 k-points, bands at 5 k-points) and 14 s (196 k-points, bands at 6 k-points) on 16 vCPUs (Intel Xeon).", "HSE06+SOC single point with band energies (4 atoms, 50 k-points, bands at 5 k-points): 50 s on 16 vCPUs (Intel Xeon).", "Together these used 19 vCPU-minutes."]}}